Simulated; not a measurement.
{"material": "amorphous Ti₀.₇Ta₀.₃O₁.₅₆N₀.₃₉ on GaN", "family": "amorphous insulators on GaN and silicon carbide", "design": {"channel": "GaN", "host": "Ti", "guest": "Ta", "share": 0.3, "nitrogen": 0.2}, "what": "one periodic stack of amorphous Ti₀.₇Ta₀.₃O₁.₅₆N₀.₃₉ and GaN(0001), with two interfaces", "formula": "Ga120Ta11Ti26H18N135O66", "method": "Quenched from the melt with the learned potential PET-MAD, and partly relaxed in r²SCAN with the channel's inner planes held. The barriers use this stack's line-up, HSE06 edges for the channel, and dielectric-dependent PBE0 edges for the vibrating glass. The channel is two mirrored halves, whose backs are capped with hydrogen and face each other across a gap.", "check_against_measurements": {"summary": "Barriers for holes were compared with 18 photoemission values from three groups, mostly of simple oxides on GaN. A change of insulator within one group's values was 0.63 eV off, against 1.03 eV for predicting no change, but among the metal oxides alone it was hardly better than predicting no change. Barriers for electrons failed the same check (1.6 eV off, no better than no change), and oxynitrides, the interface's own dipole and the other properties are unchecked.", "properties": {"barrier for holes": {"bar": "missed, with an error in a change of 0.63 eV, where 0.5 was allowed and predicting no change gives 1.03", "least_change_taken_as_resolved": "0.65 eV"}}, "failed": {"barrier for electrons": "an error in a change of 1.63 eV, against a bar of 0.50 and 1.60 for predicting no change"}}, "known_limit": "Against 12 measured cases on GaN and SiC, ten of this method's conduction edges were within about 0.8 eV, as often high as low. MgO's was about 3 eV too low, and that of an oxide of Al and Ti 1.5 eV too high. So a change in the barrier for electrons between insulators was no better than predicting none.", "caveats": ["By our own rule, a cell is partly crystallised if its cations' strongest Bragg peak is over half a perfect crystal's. Glassy ones have 0.15 to 0.4 of it, and some lie between.", "The hybrid's gaps of these glasses can miss those of real films by about 2 eV either way. Silica's is 9.9 eV against a measured 8.9 (Afanas'ev and Stesmans, 2000), and MgO's barriers on GaN are 2.3 eV for holes and 0.1 for electrons, against a measured 1.2 and 2.8 (Supardan and colleagues, 2019)."], "against_photoemission": "This very pair wasn't compared. In the check's TiO₂ on GaN, the insulator's conduction edge over the channel's valence edge is 0.53 eV above one group's measured value, and the barrier for holes is 0.34 eV above one group's measured value. Nitrogen moves the valence edge, and this design may miss by another amount.", "quench_ps": 13.8, "partly_crystallised": false, "strongest_bragg_peak_of_the_cations": 0.28, "barriers_ev": {"electrons": 0.543, "holes": 0.07}, "r2scan_gap_at_one_k_point_ev": 2.159, "largest_force_left_ev_angstrom": 0.198, "structure_from_learned_potential": {"lattice_angstrom": [[9.567, 5.524, 0.0], [-9.567, 5.524, 0.0], [0.0, 0.0, 46.648]], "sites_fractional": [["Ga", 0.9972, 0.4991, 0.6006], ["Ga", 0.1667, 0.8353, 0.6005], ["Ga", 0.9962, 0.9986, 0.6025], ["Ga", 0.1647, 0.3321, 0.6008], ["Ga", 0.3281, 0.6626, 0.6026], ["Ga", 0.3303, 0.1636, 0.6006], ["Ga", 0.4933, 0.4925, 0.6006], ["Ga", 0.6656, 0.8264, 0.605], ["Ga", 0.5049, 0.0024, 0.6034], ["Ga", 0.6636, 0.3325, 0.5972], ["Ga", 0.829, 0.6615, 0.6018], ["Ga", 0.8327, 0.1662, 0.601], ["N", 0.1652, 0.6676, 0.5878], ["N", 0.3384, 0.001, 0.5879], ["N", 0.1626, 0.1636, 0.5875], ["N", 0.3296, 0.4978, 0.5869], ["N", 0.4997, 0.8312, 0.5901], ["N", 0.4935, 0.3289, 0.5864], ["N", 0.6621, 0.6607, 0.5882], ["N", 0.8278, 0.9945, 0.5889], ["N", 0.6676, 0.166, 0.5869], ["N", 0.8337, 0.5009, 0.5861], ["N", 0.9954, 0.8314, 0.5883], ["N", 0.9989, 0.3323, 0.5873], ["Ga", 0.167, 0.6669, 0.546], ["Ga", 0.335, 0.0005, 0.546], ["Ga", 0.1659, 0.1662, 0.5458], ["Ga", 0.3328, 0.4999, 0.5456], ["Ga", 0.5004, 0.8331, 0.5473], ["Ga", 0.4985, 0.333, 0.545], ["Ga", 0.6662, 0.6663, 0.5463], ["Ga", 0.8322, 0.9985, 0.5466], ["Ga", 0.6666, 0.1656, 0.5454], ["Ga", 0.8343, 0.5012, 0.5451], ["Ga", 0.9991, 0.8331, 0.5462], ["Ga", 0.9999, 0.3332, 0.5457], ["N", 0.0, 0.5, 0.5321], ["N", 0.1667, 0.8333, 0.5321], ["N", 0.0, 0.0, 0.5321], ["N", 0.1667, 0.3333, 0.5321], ["N", 0.3333, 0.6667, 0.5321], ["N", 0.3333, 0.1667, 0.5321], ["N", 0.5, 0.5, 0.5321], ["N", 0.6667, 0.8333, 0.5321], ["N", 0.5, 0.0, 0.5321], ["N", 0.6667, 0.3333, 0.5321], ["N", 0.8333, 0.6667, 0.5321], ["N", 0.8333, 0.1667, 0.5321], ["Ga", 0.0, 0.5, 0.4901], ["Ga", 0.1667, 0.8333, 0.4901], ["Ga", 0.0, 0.0, 0.4901], ["Ga", 0.1667, 0.3333, 0.4901], ["Ga", 0.3333, 0.6667, 0.4901], ["Ga", 0.3333, 0.1667, 0.4901], ["Ga", 0.5, 0.5, 0.4901], ["Ga", 0.6667, 0.8333, 0.4901], ["Ga", 0.5, 0.0, 0.4901], ["Ga", 0.6667, 0.3333, 0.4901], ["Ga", 0.8333, 0.6667, 0.4901], ["Ga", 0.8333, 0.1667, 0.4901], ["N", 0.1667, 0.6667, 0.4764], ["N", 0.3333, 1.0, 0.4764], ["N", 0.1667, 0.1667, 0.4764], ["N", 0.3333, 0.5, 0.4764], ["N", 0.5, 0.8333, 0.4764], ["N", 0.5, 0.3333, 0.4764], ["N", 0.6667, 0.6667, 0.4764], ["N", 0.8333, 1.0, 0.4764], ["N", 0.6667, 0.1667, 0.4764], ["N", 0.8333, 0.5, 0.4764], ["N", 0.0, 0.8333, 0.4764], ["N", 1.0, 0.3333, 0.4764], ["Ga", 0.1667, 0.6667, 0.4344], ["Ga", 0.3333, 1.0, 0.4344], ["Ga", 0.1667, 0.1667, 0.4344], ["Ga", 0.3333, 0.5, 0.4344], ["Ga", 0.5, 0.8333, 0.4344], ["Ga", 0.5, 0.3333, 0.4344], ["Ga", 0.6667, 0.6667, 0.4344], ["Ga", 0.8333, 1.0, 0.4344], ["Ga", 0.6667, 0.1667, 0.4344], ["Ga", 0.8333, 0.5, 0.4344], ["Ga", 0.0, 0.8333, 0.4344], ["Ga", 1.0, 0.3333, 0.4344], ["N", 0.0, 0.5, 0.4207], ["N", 0.1667, 0.8333, 0.4207], ["N", 0.0, 0.0, 0.4207], ["N", 0.1667, 0.3333, 0.4207], ["N", 0.3333, 0.6667, 0.4207], ["N", 0.3333, 0.1667, 0.4207], ["N", 0.5, 0.5, 0.4207], ["N", 0.6667, 0.8333, 0.4207], ["N", 0.5, 0.0, 0.4207], ["N", 0.6667, 0.3333, 0.4207], ["N", 0.8333, 0.6667, 0.4207], ["N", 0.8333, 0.1667, 0.4207], ["Ga", 0.0, 0.5, 0.3788], ["Ga", 0.1667, 0.8333, 0.3788], ["Ga", 0.0, 0.0, 0.3788], ["Ga", 0.1667, 0.3333, 0.3788], ["Ga", 0.3333, 0.6667, 0.3788], ["Ga", 0.3333, 0.1667, 0.3788], ["Ga", 0.5, 0.5, 0.3788], ["Ga", 0.6667, 0.8333, 0.3788], ["Ga", 0.5, 0.0, 0.3788], ["Ga", 0.6667, 0.3333, 0.3788], ["Ga", 0.8333, 0.6667, 0.3788], ["Ga", 0.8333, 0.1667, 0.3788], ["N", 0.1667, 0.6667, 0.365], ["N", 0.3333, 1.0, 0.365], ["N", 0.1667, 0.1667, 0.365], ["N", 0.3333, 0.5, 0.365], ["N", 0.5, 0.8333, 0.365], ["N", 0.5, 0.3333, 0.365], ["N", 0.6667, 0.6667, 0.365], ["N", 0.8333, 1.0, 0.365], ["N", 0.6667, 0.1667, 0.365], ["N", 0.8333, 0.5, 0.365], ["N", 0.0, 0.8333, 0.365], ["N", 1.0, 0.3333, 0.365], ["H", 0.3333, 1.0, 0.3432], ["H", 0.1667, 0.1667, 0.3432], ["H", 0.3333, 0.5, 0.3432], ["H", 0.5, 0.8333, 0.3432], ["H", 0.6667, 0.6667, 0.3432], ["H", 0.6667, 0.1667, 0.3432], ["H", 0.8333, 0.5, 0.3432], ["H", 0.0, 0.8333, 0.3432], ["H", 1.0, 0.3333, 0.3432], ["Ga", 0.9991, 0.5037, 0.9997], ["Ga", 0.1709, 0.8379, 0.001], ["Ga", 0.9941, 0.9955, 0.9974], ["Ga", 0.1681, 0.3325, 0.9979], ["Ga", 0.3297, 0.6708, 0.9992], ["Ga", 0.3292, 0.1658, 0.0046], ["Ga", 0.4977, 0.4964, 0.9995], ["Ga", 0.6612, 0.8329, 0.9987], ["Ga", 0.5027, 0.0011, 0.0038], ["Ga", 0.6686, 0.333, 0.0016], ["Ga", 0.8311, 0.6645, 0.0015], ["Ga", 0.8354, 0.1697, 0.0026], ["N", 0.1675, 0.67, 0.0145], ["N", 0.3352, 0.0013, 0.0159], ["N", 0.1584, 0.1632, 0.0141], ["N", 0.3332, 0.5025, 0.0113], ["N", 0.4968, 0.831, 0.0145], ["N", 0.5008, 0.3344, 0.0146], ["N", 0.6621, 0.6662, 0.013], ["N", 0.8292, 0.9964, 0.0133], ["N", 0.669, 0.1688, 0.015], ["N", 0.8322, 0.5001, 0.015], ["N", 0.9993, 0.8333, 0.0125], ["N", 0.0055, 0.3394, 0.0136], ["Ga", 0.1671, 0.6671, 0.0558], ["Ga", 0.3332, 0.9995, 0.057], ["Ga", 0.164, 0.1661, 0.0557], ["Ga", 0.333, 0.5003, 0.0548], ["Ga", 0.4996, 0.8321, 0.056], ["Ga", 0.5009, 0.3343, 0.0563], ["Ga", 0.6656, 0.6668, 0.0553], ["Ga", 0.8329, 0.9987, 0.0553], ["Ga", 0.6674, 0.1674, 0.0567], ["Ga", 0.834, 0.5002, 0.0562], ["Ga", 0.0003, 0.8341, 0.0552], ["Ga", 0.0019, 0.3352, 0.0554], ["N", 0.0, 0.5, 0.0694], ["N", 0.1667, 0.8333, 0.0694], ["N", 0.0, 0.0, 0.0694], ["N", 0.1667, 0.3333, 0.0694], ["N", 0.3333, 0.6667, 0.0694], ["N", 0.3333, 0.1667, 0.0694], ["N", 0.5, 0.5, 0.0694], ["N", 0.6667, 0.8333, 0.0694], ["N", 0.5, 0.0, 0.0694], ["N", 0.6667, 0.3333, 0.0694], ["N", 0.8333, 0.6667, 0.0694], ["N", 0.8333, 0.1667, 0.0694], ["Ga", 0.0, 0.5, 0.1114], ["Ga", 0.1667, 0.8333, 0.1114], ["Ga", 0.0, 0.0, 0.1114], ["Ga", 0.1667, 0.3333, 0.1114], ["Ga", 0.3333, 0.6667, 0.1114], ["Ga", 0.3333, 0.1667, 0.1114], ["Ga", 0.5, 0.5, 0.1114], ["Ga", 0.6667, 0.8333, 0.1114], ["Ga", 0.5, 0.0, 0.1114], ["Ga", 0.6667, 0.3333, 0.1114], ["Ga", 0.8333, 0.6667, 0.1114], ["Ga", 0.8333, 0.1667, 0.1114], ["N", 0.1667, 0.6667, 0.1251], ["N", 0.3333, 1.0, 0.1251], ["N", 0.1667, 0.1667, 0.1251], ["N", 0.3333, 0.5, 0.1251], ["N", 0.5, 0.8333, 0.1251], ["N", 0.5, 0.3333, 0.1251], ["N", 0.6667, 0.6667, 0.1251], ["N", 0.8333, 1.0, 0.1251], ["N", 0.6667, 0.1667, 0.1251], ["N", 0.8333, 0.5, 0.1251], ["N", 0.0, 0.8333, 0.1251], ["N", 1.0, 0.3333, 0.1251], ["Ga", 0.1667, 0.6667, 0.167], ["Ga", 0.3333, 1.0, 0.167], ["Ga", 0.1667, 0.1667, 0.167], ["Ga", 0.3333, 0.5, 0.167], ["Ga", 0.5, 0.8333, 0.167], ["Ga", 0.5, 0.3333, 0.167], ["Ga", 0.6667, 0.6667, 0.167], ["Ga", 0.8333, 1.0, 0.167], ["Ga", 0.6667, 0.1667, 0.167], ["Ga", 0.8333, 0.5, 0.167], ["Ga", 0.0, 0.8333, 0.167], ["Ga", 1.0, 0.3333, 0.167], ["N", 0.0, 0.5, 0.1807], ["N", 0.1667, 0.8333, 0.1807], ["N", 0.0, 0.0, 0.1807], ["N", 0.1667, 0.3333, 0.1807], ["N", 0.3333, 0.6667, 0.1807], ["N", 0.3333, 0.1667, 0.1807], ["N", 0.5, 0.5, 0.1807], ["N", 0.6667, 0.8333, 0.1807], ["N", 0.5, 0.0, 0.1807], ["N", 0.6667, 0.3333, 0.1807], ["N", 0.8333, 0.6667, 0.1807], ["N", 0.8333, 0.1667, 0.1807], ["Ga", 0.0, 0.5, 0.2227], ["Ga", 0.1667, 0.8333, 0.2227], ["Ga", 0.0, 0.0, 0.2227], ["Ga", 0.1667, 0.3333, 0.2227], ["Ga", 0.3333, 0.6667, 0.2227], ["Ga", 0.3333, 0.1667, 0.2227], ["Ga", 0.5, 0.5, 0.2227], ["Ga", 0.6667, 0.8333, 0.2227], ["Ga", 0.5, 0.0, 0.2227], ["Ga", 0.6667, 0.3333, 0.2227], ["Ga", 0.8333, 0.6667, 0.2227], ["Ga", 0.8333, 0.1667, 0.2227], ["N", 0.1667, 0.6667, 0.2364], ["N", 0.3333, 1.0, 0.2364], ["N", 0.1667, 0.1667, 0.2364], ["N", 0.3333, 0.5, 0.2364], ["N", 0.5, 0.8333, 0.2364], ["N", 0.5, 0.3333, 0.2364], ["N", 0.6667, 0.6667, 0.2364], ["N", 0.8333, 1.0, 0.2364], ["N", 0.6667, 0.1667, 0.2364], ["N", 0.8333, 0.5, 0.2364], ["N", 0.0, 0.8333, 0.2364], ["N", 1.0, 0.3333, 0.2364], ["H", 0.3333, 1.0, 0.2583], ["H", 0.1667, 0.1667, 0.2583], ["H", 0.3333, 0.5, 0.2583], ["H", 0.5, 0.8333, 0.2583], ["H", 0.6667, 0.6667, 0.2583], ["H", 0.6667, 0.1667, 0.2583], ["H", 0.8333, 0.5, 0.2583], ["H", 0.0, 0.8333, 0.2583], ["H", 1.0, 0.3333, 0.2583], ["O", 0.2124, 0.3802, 0.7487], ["Ti", 0.6309, 0.5792, 0.8235], ["O", 0.033, 0.818, 0.7923], ["O", 0.8448, 0.1668, 0.641], ["O", 0.2808, 0.5585, 0.8612], ["N", 0.0824, 0.3567, 0.7965], ["O", 0.6135, 0.4564, 0.7981], ["Ti", 0.3841, 0.0387, 0.9461], ["N", 0.8131, 0.6474, 0.8432], ["Ti", 0.3151, 0.3053, 0.6646], ["N", 0.6606, 0.7753, 0.6453], ["N", 0.9636, 0.9873, 0.956], ["Ti", 0.4815, 0.8195, 0.9375], ["O", 0.1887, 0.1289, 0.7689], ["N", 0.014, 0.5589, 0.9618], ["N", 0.5015, 0.4521, 0.7421], ["O", 0.5396, 0.0359, 0.7032], ["Ti", 0.429, 0.5704, 0.8799], ["O", 0.3178, 0.4695, 0.688], ["Ti", 0.3376, 0.2801, 0.8532], ["Ti", 0.999, 0.7509, 0.8294], ["O", 0.167, 0.1071, 0.9164], ["O", 0.6633, 0.7284, 0.8005], ["Ta", 0.3192, 0.2796, 0.9318], ["O", 0.4616, 0.0166, 0.8508], ["Ti", 0.5639, 0.3303, 0.7659], ["O", 0.3181, 0.7035, 0.9583], ["O", 0.8184, 0.637, 0.6417], ["O", 0.8397, 0.0754, 0.8538], ["O", 0.8978, 0.8868, 0.8905], ["N", 0.5228, 0.9013, 0.7999], ["Ta", 0.4825, 0.6403, 0.6619], ["O", 0.3051, 0.1697, 0.6404], ["O", 0.1273, 0.6274, 0.6925], ["O", 0.403, 0.9441, 0.9136], ["O", 0.2631, 0.0086, 0.6938], ["O", 0.0024, 0.0153, 0.6426], ["O", 0.9978, 0.8226, 0.6795], ["O", 0.0299, 0.7529, 0.7373], ["O", 0.4628, 0.7635, 0.6895], ["Ti", 0.1609, 0.799, 0.7649], ["Ti", 0.4286, 0.125, 0.7081], ["Ta", 0.1359, 0.6905, 0.9382], ["O", 0.8646, 0.1896, 0.9638], ["O", 0.0317, 0.7737, 0.9208], ["O", 0.1821, 0.8849, 0.6384], ["Ti", 0.6127, 0.4586, 0.7111], ["N", 0.627, 0.8902, 0.7448], ["Ta", 0.4646, 0.0277, 0.8102], ["O", 0.4649, 0.7089, 0.9085], ["O", 0.6111, 0.8204, 0.9602], ["O", 0.8207, 0.562, 0.6937], ["O", 0.4463, 0.4648, 0.6401], ["O", 0.3275, 0.1553, 0.9657], ["Ti", 0.9936, 0.1783, 0.6662], ["Ti", 0.3741, 0.4977, 0.7274], ["O", 0.9575, 0.3826, 0.8627], ["O", 0.6959, 0.3932, 0.7399], ["Ti", 0.9941, 0.0527, 0.8484], ["Ti", 0.0153, 0.9259, 0.9218], ["O", 0.3115, 0.1723, 0.8214], ["Ta", 0.5361, 0.7632, 0.7803], ["O", 0.2848, 0.9466, 0.7934], ["O", 0.8188, 0.8414, 0.7078], ["O", 0.6872, 0.3504, 0.9617], ["N", 0.3876, 0.6573, 0.7465], ["O", 0.1515, 0.3257, 0.6414], ["O", 0.4568, 0.2025, 0.9223], ["Ta", 0.6675, 0.4855, 0.9426], ["O", 0.1534, 0.1721, 0.6828], ["Ti", 0.6883, 0.1193, 0.6686], ["O", 0.5763, 0.1981, 0.7929], ["Ti", 0.4925, 0.1048, 0.8861], ["O", 0.7204, 0.5483, 0.9047], ["N", 0.3087, 0.6253, 0.6425], ["O", 0.4309, 0.1697, 0.7442], ["O", 0.3766, 0.5994, 0.8008], ["N", 0.0133, 0.0767, 0.8088], ["O", 0.4559, 0.4656, 0.8438], ["Ta", 0.0627, 0.1994, 0.775], ["O", 0.6773, 0.1781, 0.8893], ["O", 0.0715, 0.9268, 0.8437], ["O", 0.443, 0.2239, 0.8704], ["O", 0.0294, 0.3308, 0.6863], ["O", 0.5102, 0.0073, 0.9638], ["Ti", 0.116, 0.5515, 0.866], ["O", 0.1001, 0.6763, 0.8431], ["Ti", 0.8483, 0.2092, 0.8763], ["Ti", 0.8071, 0.4562, 0.6569], ["O", 0.6213, 0.6891, 0.8674], ["O", 0.7845, 0.6413, 0.9625], ["O", 0.3165, 0.8677, 0.7407], ["O", 0.5546, 0.0388, 0.642], ["O", 0.739, 0.2913, 0.6802], ["Ti", 0.7973, 0.9736, 0.7231], ["N", 0.3668, 0.4022, 0.9003], ["O", 0.9188, 0.1058, 0.7487], ["O", 0.9468, 0.1928, 0.906], ["O", 0.464, 0.3006, 0.6905], ["N", 0.1804, 0.3072, 0.9568], ["Ti", 0.7761, 0.7329, 0.6721], ["O", 0.131, 0.5976, 0.9035], ["O", 0.2141, 0.8762, 0.9613], ["N", 0.6024, 0.6026, 0.6898], ["O", 0.1454, 0.205, 0.8607], ["O", 0.6606, 0.3592, 0.6354], ["N", 0.9843, 0.4895, 0.6416], ["Ta", 0.2177, 0.5175, 0.7779], ["Ti", 0.1468, 0.9873, 0.6619], ["Ti", 0.16, 0.0316, 0.8021], ["O", 0.4915, 0.452, 0.9579], ["Ta", 0.1369, 0.5045, 0.6643], ["O", 0.8112, 0.0681, 0.6897], ["Ti", 0.7771, 0.6981, 0.879], ["Ta", 0.9949, 0.1712, 0.9431], ["O", 0.1383, 0.6356, 0.7765], ["Ti", 0.0077, 0.6937, 0.7014], ["Ta", 0.4614, 0.8478, 0.7232]]}, "structure_after_r2scan": {"lattice_angstrom": [[9.567, 5.524, 0.0], [-9.567, 5.524, 0.0], [0.0, 0.0, 46.648]], "sites_fractional": [["Ga", 0.9997, 0.4986, 0.6006], ["Ga", 0.1688, 0.8356, 0.6005], ["Ga", 0.9987, 0.9981, 0.6029], ["Ga", 0.1667, 0.3316, 0.6006], ["Ga", 0.3316, 0.6634, 0.6025], ["Ga", 0.3321, 0.1637, 0.6004], ["Ga", 0.4956, 0.4924, 0.6002], ["Ga", 0.6678, 0.8267, 0.6048], ["Ga", 0.5074, 0.0029, 0.6029], ["Ga", 0.6666, 0.3335, 0.5973], ["Ga", 0.8326, 0.6619, 0.6023], ["Ga", 0.8355, 0.1662, 0.6009], ["N", 0.1677, 0.6677, 0.588], ["N", 0.3405, 0.0013, 0.5878], ["N", 0.1641, 0.1632, 0.5875], ["N", 0.3317, 0.4979, 0.5869], ["N", 0.5024, 0.8317, 0.5897], ["N", 0.4961, 0.329, 0.5863], ["N", 0.6651, 0.6609, 0.5884], ["N", 0.8306, 0.9948, 0.5889], ["N", 0.6707, 0.1673, 0.5869], ["N", 0.8368, 0.5018, 0.5861], ["N", 0.9978, 0.8318, 0.5883], ["N", 0.0011, 0.3324, 0.5871], ["Ga", 0.1672, 0.6669, 0.5461], ["Ga", 0.3352, 0.0006, 0.546], ["Ga", 0.1658, 0.1661, 0.5459], ["Ga", 0.3328, 0.4999, 0.5456], ["Ga", 0.5008, 0.8331, 0.5471], ["Ga", 0.4988, 0.333, 0.545], ["Ga", 0.6669, 0.6664, 0.5464], ["Ga", 0.8327, 0.9985, 0.5466], ["Ga", 0.6671, 0.1659, 0.5455], ["Ga", 0.8348, 0.5016, 0.5451], ["Ga", 0.9992, 0.8332, 0.5463], ["Ga", 0.0001, 0.3332, 0.5456], ["N", 0.0, 0.5, 0.5321], ["N", 0.1667, 0.8333, 0.5321], ["N", 0.0, 0.0, 0.5321], ["N", 0.1667, 0.3333, 0.5321], ["N", 0.3333, 0.6667, 0.5321], ["N", 0.3333, 0.1667, 0.5321], ["N", 0.5, 0.5, 0.5321], ["N", 0.6667, 0.8333, 0.5321], ["N", 0.5, 0.0, 0.5321], ["N", 0.6667, 0.3333, 0.5321], ["N", 0.8333, 0.6667, 0.5321], ["N", 0.8333, 0.1667, 0.5321], ["Ga", 0.0, 0.5, 0.4901], ["Ga", 0.1667, 0.8333, 0.4901], ["Ga", 0.0, 0.0, 0.4901], ["Ga", 0.1667, 0.3333, 0.4901], ["Ga", 0.3333, 0.6667, 0.4901], ["Ga", 0.3333, 0.1667, 0.4901], ["Ga", 0.5, 0.5, 0.4901], ["Ga", 0.6667, 0.8333, 0.4901], ["Ga", 0.5, 0.0, 0.4901], ["Ga", 0.6667, 0.3333, 0.4901], ["Ga", 0.8333, 0.6667, 0.4901], ["Ga", 0.8333, 0.1667, 0.4901], ["N", 0.1667, 0.6667, 0.4764], ["N", 0.3333, 1.0, 0.4764], ["N", 0.1667, 0.1667, 0.4764], ["N", 0.3333, 0.5, 0.4764], ["N", 0.5, 0.8333, 0.4764], ["N", 0.5, 0.3333, 0.4764], ["N", 0.6667, 0.6667, 0.4764], ["N", 0.8333, 1.0, 0.4764], ["N", 0.6667, 0.1667, 0.4764], ["N", 0.8333, 0.5, 0.4764], ["N", 0.0, 0.8333, 0.4764], ["N", 1.0, 0.3333, 0.4764], ["Ga", 0.1667, 0.6667, 0.4344], ["Ga", 0.3333, 1.0, 0.4344], ["Ga", 0.1667, 0.1667, 0.4344], ["Ga", 0.3333, 0.5, 0.4344], ["Ga", 0.5, 0.8333, 0.4344], ["Ga", 0.5, 0.3333, 0.4344], ["Ga", 0.6667, 0.6667, 0.4344], ["Ga", 0.8333, 1.0, 0.4344], ["Ga", 0.6667, 0.1667, 0.4344], ["Ga", 0.8333, 0.5, 0.4344], ["Ga", 0.0, 0.8333, 0.4344], ["Ga", 1.0, 0.3333, 0.4344], ["N", 0.0, 0.5, 0.4207], ["N", 0.1667, 0.8333, 0.4207], ["N", 0.0, 0.0, 0.4207], ["N", 0.1667, 0.3333, 0.4207], ["N", 0.3333, 0.6667, 0.4207], ["N", 0.3333, 0.1667, 0.4207], ["N", 0.5, 0.5, 0.4207], ["N", 0.6667, 0.8333, 0.4207], ["N", 0.5, 0.0, 0.4207], ["N", 0.6667, 0.3333, 0.4207], ["N", 0.8333, 0.6667, 0.4207], ["N", 0.8333, 0.1667, 0.4207], ["Ga", 0.0, 0.5, 0.3788], ["Ga", 0.1667, 0.8333, 0.3788], ["Ga", 0.0, 0.0, 0.3788], ["Ga", 0.1667, 0.3333, 0.3788], ["Ga", 0.3333, 0.6667, 0.3788], ["Ga", 0.3333, 0.1667, 0.3788], ["Ga", 0.5, 0.5, 0.3788], ["Ga", 0.6667, 0.8333, 0.3788], ["Ga", 0.5, 0.0, 0.3788], ["Ga", 0.6667, 0.3333, 0.3788], ["Ga", 0.8333, 0.6667, 0.3788], ["Ga", 0.8333, 0.1667, 0.3788], ["N", 0.1667, 0.6667, 0.365], ["N", 0.3333, 1.0, 0.365], ["N", 0.1667, 0.1667, 0.365], ["N", 0.3333, 0.5, 0.365], ["N", 0.5, 0.8333, 0.365], ["N", 0.5, 0.3333, 0.365], ["N", 0.6667, 0.6667, 0.365], ["N", 0.8333, 1.0, 0.365], ["N", 0.6667, 0.1667, 0.365], ["N", 0.8333, 0.5, 0.365], ["N", 0.0, 0.8333, 0.365], ["N", 1.0, 0.3333, 0.365], ["H", 0.3333, 1.0, 0.3432], ["H", 0.1667, 0.1667, 0.3432], ["H", 0.3333, 0.5, 0.3432], ["H", 0.5, 0.8333, 0.3432], ["H", 0.6667, 0.6667, 0.3432], ["H", 0.6667, 0.1667, 0.3432], ["H", 0.8333, 0.5, 0.3432], ["H", 0.0, 0.8333, 0.3432], ["H", 1.0, 0.3333, 0.3432], ["Ga", 0.9988, 0.5025, 0.9995], ["Ga", 0.1717, 0.8368, 0.0023], ["Ga", 0.9931, 0.9959, 0.9992], ["Ga", 0.1683, 0.3306, 0.9966], ["Ga", 0.3304, 0.6698, 0.9995], ["Ga", 0.333, 0.1678, 0.0021], ["Ga", 0.4999, 0.5009, 0.9993], ["Ga", 0.6624, 0.8349, 0.9982], ["Ga", 0.5044, 0.0041, 0.0034], ["Ga", 0.6679, 0.3356, 0.9999], ["Ga", 0.8343, 0.6686, 0.0006], ["Ga", 0.8354, 0.1703, 0.0021], ["N", 0.1675, 0.6687, 0.0148], ["N", 0.3362, 0.0039, 0.0156], ["N", 0.1628, 0.164, 0.0135], ["N", 0.3324, 0.5009, 0.0113], ["N", 0.4973, 0.8325, 0.0142], ["N", 0.5007, 0.3359, 0.0139], ["N", 0.6656, 0.6692, 0.0129], ["N", 0.8279, 0.9981, 0.0141], ["N", 0.6709, 0.1733, 0.0146], ["N", 0.8321, 0.5019, 0.0142], ["N", 0.0014, 0.834, 0.0133], ["N", 0.0069, 0.3386, 0.0132], ["Ga", 0.1669, 0.6665, 0.0559], ["Ga", 0.3336, 0.0006, 0.0567], ["Ga", 0.1655, 0.1665, 0.0553], ["Ga", 0.3326, 0.4996, 0.0546], ["Ga", 0.4998, 0.8324, 0.0558], ["Ga", 0.5007, 0.3341, 0.0557], ["Ga", 0.6662, 0.6673, 0.0551], ["Ga", 0.8321, 0.999, 0.0556], ["Ga", 0.6678, 0.1684, 0.0563], ["Ga", 0.8334, 0.5003, 0.0556], ["Ga", 0.9999, 0.8335, 0.0556], ["Ga", 0.0023, 0.335, 0.0551], ["N", 0.0, 0.5, 0.0694], ["N", 0.1667, 0.8333, 0.0694], ["N", 0.0, 0.0, 0.0694], ["N", 0.1667, 0.3333, 0.0694], ["N", 0.3333, 0.6667, 0.0694], ["N", 0.3333, 0.1667, 0.0694], ["N", 0.5, 0.5, 0.0694], ["N", 0.6667, 0.8333, 0.0694], ["N", 0.5, 0.0, 0.0694], ["N", 0.6667, 0.3333, 0.0694], ["N", 0.8333, 0.6667, 0.0694], ["N", 0.8333, 0.1667, 0.0694], ["Ga", 0.0, 0.5, 0.1114], ["Ga", 0.1667, 0.8333, 0.1114], ["Ga", 0.0, 0.0, 0.1114], ["Ga", 0.1667, 0.3333, 0.1114], ["Ga", 0.3333, 0.6667, 0.1114], ["Ga", 0.3333, 0.1667, 0.1114], ["Ga", 0.5, 0.5, 0.1114], ["Ga", 0.6667, 0.8333, 0.1114], ["Ga", 0.5, 0.0, 0.1114], ["Ga", 0.6667, 0.3333, 0.1114], ["Ga", 0.8333, 0.6667, 0.1114], ["Ga", 0.8333, 0.1667, 0.1114], ["N", 0.1667, 0.6667, 0.1251], ["N", 0.3333, 1.0, 0.1251], ["N", 0.1667, 0.1667, 0.1251], ["N", 0.3333, 0.5, 0.1251], ["N", 0.5, 0.8333, 0.1251], ["N", 0.5, 0.3333, 0.1251], ["N", 0.6667, 0.6667, 0.1251], ["N", 0.8333, 1.0, 0.1251], ["N", 0.6667, 0.1667, 0.1251], ["N", 0.8333, 0.5, 0.1251], ["N", 0.0, 0.8333, 0.1251], ["N", 1.0, 0.3333, 0.1251], ["Ga", 0.1667, 0.6667, 0.167], ["Ga", 0.3333, 1.0, 0.167], ["Ga", 0.1667, 0.1667, 0.167], ["Ga", 0.3333, 0.5, 0.167], ["Ga", 0.5, 0.8333, 0.167], ["Ga", 0.5, 0.3333, 0.167], ["Ga", 0.6667, 0.6667, 0.167], ["Ga", 0.8333, 1.0, 0.167], ["Ga", 0.6667, 0.1667, 0.167], ["Ga", 0.8333, 0.5, 0.167], ["Ga", 0.0, 0.8333, 0.167], ["Ga", 1.0, 0.3333, 0.167], ["N", 0.0, 0.5, 0.1807], ["N", 0.1667, 0.8333, 0.1807], ["N", 0.0, 0.0, 0.1807], ["N", 0.1667, 0.3333, 0.1807], ["N", 0.3333, 0.6667, 0.1807], ["N", 0.3333, 0.1667, 0.1807], ["N", 0.5, 0.5, 0.1807], ["N", 0.6667, 0.8333, 0.1807], ["N", 0.5, 0.0, 0.1807], ["N", 0.6667, 0.3333, 0.1807], ["N", 0.8333, 0.6667, 0.1807], ["N", 0.8333, 0.1667, 0.1807], ["Ga", 0.0, 0.5, 0.2227], ["Ga", 0.1667, 0.8333, 0.2227], ["Ga", 0.0, 0.0, 0.2227], ["Ga", 0.1667, 0.3333, 0.2227], ["Ga", 0.3333, 0.6667, 0.2227], ["Ga", 0.3333, 0.1667, 0.2227], ["Ga", 0.5, 0.5, 0.2227], ["Ga", 0.6667, 0.8333, 0.2227], ["Ga", 0.5, 0.0, 0.2227], ["Ga", 0.6667, 0.3333, 0.2227], ["Ga", 0.8333, 0.6667, 0.2227], ["Ga", 0.8333, 0.1667, 0.2227], ["N", 0.1667, 0.6667, 0.2364], ["N", 0.3333, 1.0, 0.2364], ["N", 0.1667, 0.1667, 0.2364], ["N", 0.3333, 0.5, 0.2364], ["N", 0.5, 0.8333, 0.2364], ["N", 0.5, 0.3333, 0.2364], ["N", 0.6667, 0.6667, 0.2364], ["N", 0.8333, 1.0, 0.2364], ["N", 0.6667, 0.1667, 0.2364], ["N", 0.8333, 0.5, 0.2364], ["N", 0.0, 0.8333, 0.2364], ["N", 1.0, 0.3333, 0.2364], ["H", 0.3333, 1.0, 0.2583], ["H", 0.1667, 0.1667, 0.2583], ["H", 0.3333, 0.5, 0.2583], ["H", 0.5, 0.8333, 0.2583], ["H", 0.6667, 0.6667, 0.2583], ["H", 0.6667, 0.1667, 0.2583], ["H", 0.8333, 0.5, 0.2583], ["H", 0.0, 0.8333, 0.2583], ["H", 1.0, 0.3333, 0.2583], ["O", 0.241, 0.4088, 0.749], ["Ti", 0.6121, 0.5859, 0.8204], ["O", 0.0662, 0.8244, 0.7962], ["O", 0.8527, 0.1672, 0.6406], ["O", 0.2672, 0.5377, 0.8608], ["N", 0.1355, 0.3652, 0.7996], ["O", 0.5914, 0.4626, 0.7947], ["Ti", 0.3743, 0.0071, 0.945], ["N", 0.7907, 0.6285, 0.8408], ["Ti", 0.3261, 0.306, 0.6654], ["N", 0.6653, 0.7818, 0.6456], ["N", 0.9509, 0.9759, 0.9595], ["Ti", 0.4748, 0.7871, 0.9355], ["O", 0.2615, 0.1813, 0.7712], ["N", 0.0111, 0.5479, 0.9612], ["N", 0.5022, 0.4507, 0.7388], ["O", 0.5491, 0.0206, 0.7], ["Ti", 0.4117, 0.5378, 0.8787], ["O", 0.3261, 0.4655, 0.6871], ["Ti", 0.3591, 0.2652, 0.8575], ["Ti", 0.9832, 0.7434, 0.8315], ["O", 0.1169, 0.08, 0.9163], ["O", 0.7088, 0.7576, 0.7994], ["Ta", 0.2858, 0.2323, 0.929], ["O", 0.4406, 0.9835, 0.851], ["Ti", 0.5659, 0.3329, 0.7649], ["O", 0.3152, 0.6878, 0.9588], ["O", 0.8327, 0.6446, 0.6422], ["O", 0.8538, 0.0784, 0.8492], ["O", 0.841, 0.8381, 0.9015], ["N", 0.5499, 0.9263, 0.801], ["Ta", 0.4883, 0.639, 0.6614], ["O", 0.3103, 0.1718, 0.6399], ["O", 0.1354, 0.6255, 0.6925], ["O", 0.4025, 0.897, 0.9167], ["O", 0.2879, 0.0205, 0.6915], ["O", 0.0056, 0.0108, 0.6431], ["O", 0.0148, 0.8248, 0.6825], ["O", 0.0341, 0.7292, 0.7409], ["O", 0.4623, 0.7309, 0.6956], ["Ti", 0.1746, 0.7843, 0.767], ["Ti", 0.4598, 0.1352, 0.7027], ["Ta", 0.1376, 0.6766, 0.9381], ["O", 0.8634, 0.186, 0.9634], ["O", 0.0463, 0.7711, 0.9201], ["O", 0.184, 0.8832, 0.6382], ["Ti", 0.6246, 0.462, 0.7103], ["N", 0.6567, 0.9171, 0.7451], ["Ta", 0.4735, 0.0384, 0.811], ["O", 0.4554, 0.6599, 0.9098], ["O", 0.612, 0.818, 0.9598], ["O", 0.8336, 0.557, 0.6942], ["O", 0.4544, 0.4679, 0.6397], ["O", 0.3474, 0.1611, 0.9626], ["Ti", 0.004, 0.1809, 0.6663], ["Ti", 0.3988, 0.5261, 0.7261], ["O", 0.9433, 0.3718, 0.8633], ["O", 0.7097, 0.4133, 0.742], ["Ti", 0.0077, 0.0595, 0.8425], ["Ti", 0.9759, 0.8832, 0.9271], ["O", 0.322, 0.1235, 0.8268], ["Ta", 0.5812, 0.7976, 0.7815], ["O", 0.3153, 0.9567, 0.7863], ["O", 0.8315, 0.8505, 0.7072], ["O", 0.6799, 0.3634, 0.96], ["N", 0.4263, 0.6776, 0.7518], ["O", 0.1553, 0.3286, 0.641], ["O", 0.3804, 0.1189, 0.9133], ["Ta", 0.6739, 0.5102, 0.9427], ["O", 0.16, 0.1709, 0.6826], ["Ti", 0.6972, 0.1158, 0.6675], ["O", 0.5819, 0.2113, 0.794], ["Ti", 0.4905, 0.0843, 0.8836], ["O", 0.6974, 0.5379, 0.9029], ["N", 0.3195, 0.6308, 0.6428], ["O", 0.4642, 0.1732, 0.739], ["O", 0.4411, 0.6166, 0.8047], ["N", 0.0434, 0.0693, 0.8027], ["O", 0.4407, 0.4355, 0.8432], ["Ta", 0.1101, 0.2194, 0.7738], ["O", 0.6701, 0.1324, 0.8896], ["O", 0.0075, 0.8943, 0.8516], ["O", 0.5069, 0.2385, 0.8675], ["O", 0.039, 0.3347, 0.6864], ["O", 0.5186, 0.024, 0.9643], ["Ti", 0.1043, 0.538, 0.8668], ["O", 0.0824, 0.6705, 0.8476], ["Ti", 0.8449, 0.1927, 0.8754], ["Ti", 0.8134, 0.4578, 0.6574], ["O", 0.5952, 0.6696, 0.8626], ["O", 0.812, 0.6697, 0.9603], ["O", 0.3167, 0.8447, 0.7389], ["O", 0.5624, 0.04, 0.6409], ["O", 0.7293, 0.2821, 0.68], ["Ti", 0.826, 0.9908, 0.7238], ["N", 0.3616, 0.3614, 0.8976], ["O", 0.9689, 0.1259, 0.7459], ["O", 0.9418, 0.1778, 0.905], ["O", 0.4808, 0.3086, 0.6875], ["N", 0.1742, 0.2886, 0.9555], ["Ti", 0.7888, 0.744, 0.6718], ["O", 0.1281, 0.5768, 0.9043], ["O", 0.2133, 0.8631, 0.9628], ["N", 0.6205, 0.6056, 0.6881], ["O", 0.163, 0.1931, 0.8579], ["O", 0.6691, 0.3681, 0.6352], ["N", 0.9885, 0.487, 0.6417], ["Ta", 0.271, 0.5332, 0.7828], ["Ti", 0.1539, 0.9855, 0.6626], ["Ti", 0.1998, 0.041, 0.7983], ["O", 0.508, 0.4842, 0.9588], ["Ta", 0.1429, 0.5044, 0.6642], ["O", 0.8271, 0.0757, 0.6897], ["Ti", 0.7526, 0.6832, 0.8764], ["Ta", 0.9848, 0.1537, 0.9426], ["O", 0.1774, 0.6378, 0.7826], ["Ti", 0.0161, 0.6885, 0.7035], ["Ta", 0.4789, 0.8519, 0.7246]]}, "definitions": "The barrier for holes is the channel's valence edge less the insulator's, and that for electrons is the insulator's conduction edge less the channel's. By our own rule, the glass's valence edge passes over one filled level for every 20 anions, which in oxides usually puts it 0.2 to 0.7 eV under the highest, and with nitrogen can put it further. Its conduction edge passes over up to as many empty levels that are spread over fewer than ten atoms.", "run_times": ["r²SCAN and HSE06 on the channel's crystal (4 atoms): 11 s on 16 vCPUs (Intel Xeon).", "melt, quench and vibrations of the glass with PET-MAD, 6 runs (109 atoms): 1,966 to 2,389 s each on 4 vCPUs (AMD EPYC).", "r²SCAN relaxation of the glass in the DFT code, 6 runs (109 atoms): 270 to 823 s each on 16 vCPUs (AMD EPYC).", "levels of the glass in the DFT code, once with HSE06 and twice with dielectric-dependent PBE0, 6 runs (109 atoms): 324 to 640 s each on 16 vCPUs (AMD EPYC, Intel Xeon).", "melt and quench of the insulator on the channel with PET-MAD, 10 runs (286 atoms): 1,251 to 1,834 s each on 16 vCPUs (AMD EPYC).", "r²SCAN relaxation of the stack in the DFT code, 10 runs (376 atoms): 429 to 1,121 s each on 16 vCPUs (AMD EPYC)."]}